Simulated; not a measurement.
{"formula": "Ca2SCl2", "space_group": "R-3m", "property": "band gap", "method": {"name": "HSE06, without phonons or spin–orbit coupling, but for the values that name the coupling", "program": "dft", "known_error": "In our tests on crystals other than halides to which it gave 4 to 6 eV, HSE06 missed 14 measured band gaps by 0.4 eV on average, nearly always too narrow, and 28 edges of absorption by as much, either way."}, "notes": ["Coordinates of k are in the reciprocal axes of the conventional cell."], "structure": {"cell": {"a": 4.04, "c": 27.14}, "sites": [["Ca", "6c", 0, 0, 0.3938], ["S", "3a", 0, 0, 0], ["Cl", "6c", 0, 0, 0.221]], "relaxed_in": "r²SCAN+rVV10", "starting_structure": "a calculated one from the Alexandria database"}, "values": {"band_gap_eV": 4.86, "gap_type": "indirect", "valence_top_at": "Γ", "conduction_bottom_at": "zone-boundary point k = (0, 0.5, 1)", "least_direct_gap_eV": 5.43, "least_direct_gap_at": "zone-boundary point k = (0, 0.5, 1)", "band_gap_with_spin_orbit_eV": 4.83}, "ground_state": {"method": "r²SCAN+rVV10", "program": "dft", "energy_above_hull_meV_per_atom": 21, "band_gap_eV": 4.11, "magnetic_order": "none"}, "notes_on_the_results": {"notes": ["The gap with spin–orbit coupling is HSE06's, less the 0.03 eV that the coupling takes from the gap in r²SCAN on this structure."]}, "run_times": {"this_property": ["HSE06 single point with band energies (5 atoms, 49 k-points, bands at 3 k-points): 8 s on 16 vCPUs (AMD EPYC).", "r²SCAN single point, 2 runs (5 atoms): 4 s (100 k-points) and 9 s (392 k-points) on 4 vCPUs (Intel Xeon).", "r²SCAN single point with band energies, 2 runs (5 atoms, 100 k-points): 5 s (bands at 8 k-points) and 9 s (bands at 50 k-points) on 4 vCPUs (Intel Xeon).", "r²SCAN+SOC single point with band energies (5 atoms, 100 k-points, with a search for the band edges over many further k-points): 5 s on 16 vCPUs (AMD EPYC).", "Together these used 5.3 vCPU-minutes.", "Of these, the runs added for a study of the band edges with spin–orbit coupling (methods run: r²SCAN, r²SCAN+SOC) used 3.1 vCPU-minutes.", "A calculation may also rest on runs that weren't added for it."]}}